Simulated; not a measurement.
{"material": "amorphous Si₀.₈B₀.₂O₁.₉ on InGaAs₂", "family": "amorphous insulators on silicon, germanium and other cubic channels", "design": {"channel": "InGaAs2", "host": "Si", "guest": "B", "share": 0.2, "nitrogen": 0}, "what": "one cell of amorphous Si₀.₈B₀.₂O₁.₉", "formula": "B8O76Si32", "method": "Quenched from the melt with the learned potential PET-MAD, which also gave the vibrations, and relaxed with its cell in r²SCAN (our DFT code). The gap with vibrations is from one snapshot, so its difference from the gap at rest is noisy. A gap is at Γ. It passes over one filled level for every 20 anions, and up to as many empty ones that are spread over fewer than ten atoms. The optical permittivity is from r²SCAN in VASP.", "check_against_measurements": {"summary": "This method failed its check, against internal photoemission from one group on 12 channels and photoemission from seven groups on silicon. Between channels, a change in the insulator's conduction edge over the channel's valence edge was 0.68 eV off (root mean square), where 0.5 was allowed and predicting no change gives 0.70. A change of insulator was 0.69 eV off for electrons, against 0.64, and 0.87 for holes, against 0.92. Without silica, both were about twice as far off as predicting no change. Against internal photoemission, the conduction edges of insulators other than silica lay 0.5 eV too low on silicon, on average, and 0.5 eV too high on germanium. Barriers for holes were 0.7 eV too high on average, and Al₂O₃'s and HfO₂'s on silicon 0.9 to 2.3 eV too high. Nine of the alloy channels weren't compared, SiGe among them. The channel's gap, which the barrier for electrons subtracts, is unchecked, as are the density, the permittivity and the bonds.", "properties": {}}, "caveats": ["By our own rule, a cell is partly crystallised if its cations' strongest Bragg peak is over half a perfect crystal's. Glassy ones have 0.15 to 0.4 of it, and some lie between.", "The hybrid's gaps of these glasses can miss those of real films by about 2 eV either way. Silica's is 9.9 eV against a measured 8.9 (Afanas'ev and Stesmans, 2000)."], "quench_ps": 13.8, "partly_crystallised": false, "density_g_cm3": 2.276, "optical_permittivity_zz": 2.203, "gap_ev": {"r2scan": 6.315, "hse06": 7.459, "dielectric_dependent_pbe0": 10.373, "dielectric_dependent_pbe0_with_vibrations": 9.883}, "cations": {"B": {"anions_around": 2.875, "median_bond_angstrom": 1.362}, "Si": {"anions_around": 4.0, "median_bond_angstrom": 1.621}}, "largest_force_left_ev_angstrom": 0.039, "structure_from_learned_potential": {"lattice_angstrom": [[11.697, 0.0, 0.0], [0.0, 11.697, 0.0], [0.0, 0.0, 11.697]], "sites_fractional": [["O", 0.4098, 0.1272, 0.1786], ["O", 0.9925, 0.8267, 0.469], ["O", 0.7489, 0.8829, 0.0651], ["O", 0.2855, 0.7749, 0.249], ["O", 0.6112, 0.3616, 0.5015], ["O", 0.682, 0.1508, 0.5058], ["O", 0.8906, 0.7176, 0.0964], ["Si", 0.7227, 0.6388, 0.5502], ["O", 0.5904, 0.6098, 0.5179], ["O", 0.6835, 0.9547, 0.3976], ["O", 0.5574, 0.8519, 0.8199], ["O", 0.4865, 0.0385, 0.4716], ["O", 0.2166, 0.4759, 0.7118], ["O", 0.349, 0.7465, 0.995], ["Si", 0.1763, 0.5171, 0.8384], ["O", 0.2824, 0.539, 0.9267], ["Si", 0.3702, 0.6994, 0.6654], ["Si", 0.2893, 0.8245, 0.8973], ["O", 0.816, 0.5577, 0.4855], ["O", 0.5719, 0.7565, 0.3525], ["O", 0.0888, 0.0318, 0.0356], ["Si", 0.2911, 0.1217, 0.2497], ["Si", 0.5464, 0.1164, 0.1705], ["Si", 0.6377, 0.5733, 0.0231], ["Si", 0.6122, 0.0695, 0.4188], ["O", 0.8586, 0.3213, 0.1724], ["Si", 0.2045, 0.8755, 0.2955], ["O", 0.9137, 0.9257, 0.6532], ["O", 0.6368, 0.9908, 0.9414], ["B", 0.9961, 0.6845, 0.0895], ["Si", 0.9539, 0.4044, 0.872], ["Si", 0.9757, 0.3555, 0.1059], ["O", 0.0718, 0.8335, 0.2828], ["O", 0.1519, 0.8447, 0.9177], ["O", 0.013, 0.7202, 0.6665], ["O", 0.444, 0.3475, 0.3517], ["B", 0.6585, 0.9547, 0.0505], ["O", 0.5908, 0.9879, 0.1384], ["O", 0.5017, 0.5721, 0.9929], ["O", 0.7129, 0.2349, 0.9068], ["Si", 0.7939, 0.226, 0.794], ["O", 0.9158, 0.279, 0.8294], ["B", 0.6504, 0.9132, 0.8543], ["O", 0.1817, 0.5829, 0.3052], ["O", 0.8192, 0.5183, 0.2642], ["B", 0.4614, 0.9869, 0.5722], ["O", 0.3388, 0.9565, 0.8924], ["O", 0.244, 0.9923, 0.2362], ["O", 0.7496, 0.8903, 0.8004], ["Si", 0.277, 0.0798, 0.861], ["Si", 0.1164, 0.4612, 0.3089], ["Si", 0.7556, 0.4111, 0.1998], ["B", 0.0067, 0.6823, 0.777], ["O", 0.9549, 0.6775, 0.3384], ["O", 0.21, 0.3736, 0.3574], ["O", 0.3126, 0.7481, 0.7823], ["O", 0.4089, 0.3694, 0.7526], ["Si", 0.3379, 0.4406, 0.6577], ["O", 0.7091, 0.5915, 0.905], ["O", 0.0915, 0.4131, 0.8706], ["Si", 0.3221, 0.3151, 0.4106], ["Si", 0.0114, 0.8432, 0.6036], ["O", 0.346, 0.5823, 0.1489], ["O", 0.6012, 0.2, 0.0739], ["O", 0.0946, 0.6514, 0.0793], ["O", 0.5348, 0.2126, 0.6614], ["Si", 0.6927, 0.8201, 0.3812], ["B", 0.6088, 0.2192, 0.9578], ["O", 0.9246, 0.4359, 0.004], ["O", 0.3925, 0.623, 0.373], ["O", 0.329, 0.3604, 0.5434], ["O", 0.1486, 0.0457, 0.819], ["O", 0.548, 0.9557, 0.6459], ["Si", 0.4535, 0.2404, 0.7697], ["O", 0.1347, 0.902, 0.6276], ["B", 0.0062, 0.7785, 0.3641], ["O", 0.5112, 0.2291, 0.8947], ["Si", 0.7679, 0.7678, 0.138], ["O", 0.6661, 0.681, 0.1066], ["O", 0.5926, 0.1349, 0.2995], ["Si", 0.3675, 0.6093, 0.0142], ["O", 0.287, 0.7455, 0.5652], ["O", 0.5793, 0.5218, 0.3264], ["O", 0.8786, 0.4874, 0.7902], ["O", 0.3516, 0.9607, 0.6034], ["O", 0.3502, 0.1484, 0.7673], ["Si", 0.8613, 0.9667, 0.7733], ["O", 0.3971, 0.5657, 0.6446], ["O", 0.1935, 0.1911, 0.1807], ["Si", 0.5754, 0.3892, 0.3686], ["O", 0.7447, 0.7665, 0.4981], ["Si", 0.8037, 0.6034, 0.8056], ["O", 0.9522, 0.9483, 0.8755], ["O", 0.7402, 0.6318, 0.686], ["O", 0.7404, 0.2888, 0.6809], ["O", 0.4919, 0.7629, 0.6526], ["O", 0.7738, 0.7965, 0.2719], ["Si", 0.3014, 0.6395, 0.267], ["Si", 0.6437, 0.2562, 0.587], ["Si", 0.0826, 0.9657, 0.9129], ["Si", 0.2505, 0.8793, 0.5568], ["O", 0.6838, 0.4598, 0.09], ["B", 0.5326, 0.8561, 0.7066], ["O", 0.2266, 0.9053, 0.4267], ["O", 0.0672, 0.4194, 0.1866], ["O", 0.6714, 0.3391, 0.283], ["O", 0.9039, 0.6962, 0.8349], ["O", 0.8171, 0.0954, 0.7605], ["O", 0.3041, 0.1795, 0.3768], ["Si", 0.529, 0.6311, 0.394], ["Si", 0.8969, 0.5564, 0.373], ["O", 0.2521, 0.1658, 0.9686], ["O", 0.0048, 0.471, 0.3921], ["Si", 0.1427, 0.1597, 0.0562], ["O", 0.0968, 0.6292, 0.826], ["O", 0.0369, 0.248, 0.044]]}, "structure_after_r2scan": {"lattice_angstrom": [[11.62, 0.027, -0.166], [0.027, 11.936, -0.154], [-0.166, -0.154, 11.582]], "sites_fractional": [["O", 0.4071, 0.118, 0.1798], ["O", 0.9879, 0.8286, 0.4643], ["O", 0.7386, 0.8705, 0.0609], ["O", 0.2826, 0.7753, 0.2517], ["O", 0.6144, 0.3577, 0.5025], ["O", 0.6777, 0.1467, 0.5132], ["O", 0.8899, 0.7182, 0.0993], ["Si", 0.7288, 0.6426, 0.5534], ["O", 0.5971, 0.6088, 0.5177], ["O", 0.6763, 0.95, 0.4041], ["O", 0.5632, 0.8454, 0.8147], ["O", 0.4806, 0.0358, 0.4728], ["O", 0.2123, 0.4723, 0.7079], ["O", 0.3565, 0.7517, 0.9962], ["Si", 0.174, 0.5242, 0.8326], ["O", 0.2831, 0.5491, 0.921], ["Si", 0.3687, 0.6984, 0.663], ["Si", 0.2972, 0.8296, 0.898], ["O", 0.8262, 0.5649, 0.4914], ["O", 0.5776, 0.7481, 0.3494], ["O", 0.0871, 0.0364, 0.0307], ["Si", 0.2895, 0.1167, 0.2521], ["Si", 0.545, 0.1113, 0.1714], ["Si", 0.6391, 0.5706, 0.0264], ["Si", 0.6076, 0.065, 0.4232], ["O", 0.8595, 0.3215, 0.1703], ["Si", 0.1998, 0.8749, 0.2953], ["O", 0.9106, 0.9399, 0.6417], ["O", 0.6386, 0.9888, 0.9381], ["B", 0.9951, 0.6858, 0.0853], ["Si", 0.9518, 0.4092, 0.8711], ["Si", 0.9748, 0.3558, 0.1041], ["O", 0.0669, 0.8307, 0.278], ["O", 0.1594, 0.8493, 0.9183], ["O", 0.9915, 0.7335, 0.6684], ["O", 0.4458, 0.3418, 0.349], ["B", 0.6548, 0.9496, 0.0474], ["O", 0.5896, 0.9858, 0.1358], ["O", 0.5029, 0.5737, 0.9914], ["O", 0.7193, 0.2325, 0.9193], ["Si", 0.794, 0.2268, 0.8023], ["O", 0.9172, 0.2837, 0.8299], ["B", 0.6539, 0.9122, 0.8491], ["O", 0.185, 0.5828, 0.3026], ["O", 0.8185, 0.5143, 0.2697], ["B", 0.4592, 0.981, 0.5714], ["O", 0.3455, 0.96, 0.8947], ["O", 0.24, 0.9899, 0.24], ["O", 0.7514, 0.896, 0.791], ["Si", 0.2811, 0.0801, 0.8623], ["Si", 0.1206, 0.4637, 0.3089], ["Si", 0.7556, 0.4087, 0.2009], ["B", 0.0025, 0.688, 0.7754], ["O", 0.957, 0.6747, 0.3361], ["O", 0.2146, 0.3754, 0.3535], ["O", 0.3191, 0.7542, 0.7812], ["O", 0.4055, 0.3708, 0.7575], ["Si", 0.3368, 0.4411, 0.6594], ["O", 0.7113, 0.5912, 0.9106], ["O", 0.0888, 0.4271, 0.8713], ["Si", 0.3248, 0.3139, 0.4091], ["Si", 0.0043, 0.8488, 0.6006], ["O", 0.3478, 0.5894, 0.1463], ["O", 0.5985, 0.1944, 0.0781], ["O", 0.0929, 0.6525, 0.069], ["O", 0.5258, 0.2162, 0.6577], ["Si", 0.6938, 0.8186, 0.3844], ["B", 0.612, 0.2185, 0.9634], ["O", 0.9214, 0.4361, 0.0044], ["O", 0.3953, 0.6264, 0.3736], ["O", 0.3335, 0.3614, 0.5429], ["O", 0.1527, 0.0433, 0.8164], ["O", 0.5497, 0.9471, 0.6416], ["Si", 0.451, 0.2437, 0.7707], ["O", 0.132, 0.8972, 0.6315], ["B", 0.0038, 0.7773, 0.3599], ["O", 0.5169, 0.2348, 0.8943], ["Si", 0.7667, 0.7655, 0.1412], ["O", 0.6683, 0.6732, 0.1172], ["O", 0.5925, 0.1297, 0.3034], ["Si", 0.3703, 0.6161, 0.0123], ["O", 0.28, 0.7426, 0.5637], ["O", 0.5765, 0.5149, 0.3268], ["O", 0.8733, 0.4874, 0.7884], ["O", 0.3505, 0.9549, 0.6051], ["O", 0.3509, 0.1494, 0.7702], ["Si", 0.8616, 0.9721, 0.7667], ["O", 0.393, 0.5654, 0.6484], ["O", 0.1911, 0.1865, 0.1836], ["Si", 0.5769, 0.3855, 0.3684], ["O", 0.7473, 0.7677, 0.503], ["Si", 0.8038, 0.6035, 0.811], ["O", 0.9573, 0.9432, 0.8653], ["O", 0.7405, 0.6379, 0.6913], ["O", 0.733, 0.2867, 0.6912], ["O", 0.4902, 0.7589, 0.6436], ["O", 0.7771, 0.8028, 0.2753], ["Si", 0.3019, 0.6427, 0.2664], ["Si", 0.639, 0.2547, 0.5902], ["Si", 0.0871, 0.966, 0.9083], ["Si", 0.2462, 0.8751, 0.5592], ["O", 0.6817, 0.4565, 0.0898], ["B", 0.5348, 0.8494, 0.7004], ["O", 0.219, 0.904, 0.4292], ["O", 0.0673, 0.4222, 0.1853], ["O", 0.6732, 0.337, 0.2821], ["O", 0.9076, 0.6906, 0.8451], ["O", 0.819, 0.0989, 0.7671], ["O", 0.3048, 0.1799, 0.3791], ["Si", 0.5333, 0.6276, 0.3925], ["Si", 0.9023, 0.5576, 0.3761], ["O", 0.2528, 0.1659, 0.9706], ["O", 0.0127, 0.4757, 0.3956], ["Si", 0.1418, 0.1612, 0.0545], ["O", 0.1018, 0.6369, 0.8077], ["O", 0.0382, 0.2511, 0.0403]]}, "run_times": ["r²SCAN and HSE06 on the channel's crystal in our DFT code (8 atoms): 279 s on 16 vCPUs (AMD EPYC).", "melt, quench and vibrations of the glass with PET-MAD, 6 runs (116 atoms): 1,017 to 2,958 s each on 4 vCPUs (AMD EPYC, Intel Xeon).", "r²SCAN relaxation of the glass in our DFT code, 6 runs (116 atoms): 87 to 425 s each on 16 vCPUs (AMD EPYC, Intel Xeon).", "levels of the glass in our DFT code, once with HSE06 and twice with dielectric-dependent PBE0, 6 runs (116 atoms): 215 to 599 s each on 16 vCPUs (AMD EPYC, Intel Xeon).", "melt and quench of the insulator on the channel with PET-MAD, 10 runs (274 atoms): 664 to 2,406 s each on 16 vCPUs (AMD EPYC, Intel Xeon).", "r²SCAN relaxation of the stack in our DFT code, 10 runs (274 atoms): 222 to 612 s each on 16 vCPUs (AMD EPYC, Intel Xeon)."]}